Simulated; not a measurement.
{"material": "amorphous SiO₂/largely crystalline HfO₂ with an oxide layer of 50% In and 50% Mo", "family": "dipole layers between amorphous silica and largely crystalline hafnia", "design": {"dopant": "Mo", "codopant": "In", "share": 50}, "added_cations_1e14_per_cm2": {"In": 3.63, "Mo": 3.63}, "method": "Learned potentials made this structure. NEP89 quenched the two films, and PET-MAD relaxed them, and then, with every mass set to 25 u, melted the middle of the stack at 5000 K, held it at 3200 K for 4.5 ps, cooled it to 1400 K in 9 ps and then to 100 K, and relaxed it. r²SCAN at 500 eV (PAW, Γ point, dipole correction) then relaxed it for up to 12 steps, towards 0.12 eV/Å. Atoms tagged 0 stayed where the potentials put them, and those tagged 2 moved as one body. The undoped stacks' and crystalline oxides' values were calculated beforehand in the DFT code, with the same PAW files. A threshold shift is the vacuum step of a blank, which is the same stack with a layer of HfO₂, less this stack's.", "check_against_measurements": "This method missed its check: for six elements, differences between mean shifts were 0.32 V off, where 0.25 was allowed and predicting no change gives 0.44. That supports a large change's direction, and not its size. The other quantities are unchecked. No measured shift was compared for In. No measured shift was compared for Mo.", "limits": "There is no silicon channel, gate metal or fixed charge, and the layer was put at the interface by hand. The potentials have no explicit long-range electrostatics. PET-MAD's energies favour large dipoles more than r²SCAN's do, so it probably exaggerates differences between layers. The slab's free faces can set its gap. The melt's height is fixed by an assumed volume for each oxide, which the added thickness mostly repeats.", "note": "This is one small glass. Its step scatters from glass to glass by 0.6 to 1.2 V, depending on the layer, so only the mean of many is a prediction. A state's shares are as the DFT code divides it among the atoms, and another division would give other shares.", "zero_of_the_shifts": "The blank only adds HfO₂ to HfO₂, which should shift nothing, yet its vacuum step lies 0.26 ± 0.05 V from that of the stack with no layer, for an unknown cause. So the zero of these shifts is unsure by about that much, and those from the blank were mostly more negative than the measured ones. This layer's mean shift is negative from the blank and positive from the stack with no layer, so the calculation doesn't show which way it moves a threshold.", "threshold_shift_of_all_cells_V": {"mean": -0.236, "standard_error": 0.079, "cells": 126, "mean_from_the_stack_with_no_layer": 0.022}, "r2SCAN": {"vacuum_step_hafnia_less_silica_eV": -0.673, "slab_gap_eV": 1.367, "highest_filled_state_shares": {"O": 0.94, "Si": 0.0, "Hf": 0.06, "In": 0.0, "Mo": 0.0}, "lowest_empty_state_shares": {"O": 0.37, "Si": 0.02, "Hf": 0.01, "In": 0.01, "Mo": 0.59}, "threshold_shift_V": -0.666, "largest_force_left_eV_per_angstrom": 0.11, "dopants": {"In": {"effective_coordination_number": 4.26, "oxygen_bond_angstrom": 2.076, "share_of_its_oxygens_on_Si": 0.31, "share_of_its_oxygens_on_Hf": 0.5}, "Mo": {"effective_coordination_number": 4.29, "oxygen_bond_angstrom": 1.806, "share_of_its_oxygens_on_Si": 0.26, "share_of_its_oxygens_on_Hf": 0.42}}, "Si_O_Si_bridges": 42, "oxygens_on_one_Si": 12, "O_O_bonds": 0}, "structure_from_the_learned_potentials": {"cell_angstrom": [10.5, 10.5, 30.0], "elements": "O Si O O O O Si O O O Si O O O Si O O Si O Si O Si O O O Si O Si Si O Si Si O O O O Si O O O O O Si O O O O O Si Si Si Si O O O O O O O O Si O O Si Si Si O O Si O Si O Hf O O O Hf Hf Hf O O O Hf Hf O O O Hf Hf O O Hf O O O O Hf O O Hf Hf Hf O O O O O O Hf O Hf O O O O O Hf O Hf Hf O Hf O Hf O O O O O O Hf O Hf O O O O O Hf Hf O O O O O In O In Mo O O O O O Mo O O O O O O In Mo Mo In O O O O O", "tags": "10101111011001011011101010001011110111000010000100101010010000010110110022222221112212211212111112211222112221112121212121212121221122121211121111111111111111111111111111", "positions_angstrom": [[8.076, 4.836, 12.246], [9.276, 6.598, 8.82], [1.301, 10.06, 10.109], [2.996, 5.014, 5.103], [7.36, 10.143, 10.833], [8.116, 7.822, 12.381], [2.025, 6.392, 11.448], [9.73, 9.289, 11.126], [1.563, 6.036, 6.834], [8.591, 6.305, 10.256], [0.793, 9.32, 11.453], [9.256, 2.443, 7.387], [2.486, 1.594, 8.827], [8.43, 10.374, 13.177], [8.118, 1.306, 7.276], [5.57, 1.544, 10.8], [1.754, 1.184, 16.407], [5.619, 5.34, 8.374], [3.325, 0.438, 11.25], [2.692, 0.287, 9.78], [10.147, 3.556, 11.154], [3.418, 9.474, 7.357], [3.84, 8.117, 13.383], [8.483, 7.932, 8.301], [4.552, 4.56, 12.375], [4.455, 5.193, 5.806], [5.246, 6.572, 5.443], [1.819, 4.564, 6.17], [8.731, 1.093, 14.165], [4.248, 5.209, 7.464], [4.603, 1.048, 11.992], [0.99, 3.887, 10.291], [1.38, 2.68, 13.762], [7.928, 2.312, 11.053], [0.328, 7.123, 8.766], [3.571, 6.6, 11.003], [8.34, 9.377, 11.891], [1.211, 5.493, 10.395], [0.644, 3.569, 8.674], [4.739, 2.2, 7.52], [10.146, 8.079, 6.392], [4.772, 8.794, 6.781], [7.792, 6.371, 11.666], [6.522, 4.073, 7.855], [7.016, 1.912, 6.242], [3.622, 9.763, 8.96], [6.17, 6.789, 7.902], [10.131, 5.644, 14.098], [5.922, 2.996, 6.764], [5.887, 7.631, 6.528], [7.069, 1.163, 10.288], [8.675, 8.676, 6.876], [0.253, 0.785, 19.358], [8.685, 10.321, 6.925], [2.215, 3.297, 11.211], [0.257, 4.085, 6.067], [2.465, 3.141, 6.691], [9.002, 2.599, 13.381], [2.119, 8.528, 7.21], [7.323, 1.287, 8.691], [10.026, 3.853, 7.521], [3.101, 0.407, 6.624], [5.366, 3.873, 5.504], [4.885, 5.708, 11.27], [0.922, 7.451, 7.273], [8.751, 3.387, 11.897], [6.182, 6.541, 11.693], [9.201, 5.213, 7.921], [10.412, 4.414, 17.96], [5.328, 5.016, 9.895], [3.167, 1.871, 7.372], [7.318, 8.254, 6.038], [9.649, 2.432, 23.368], [8.294, 9.436, 24.828], [3.044, 5.932, 24.838], [8.294, 5.932, 24.829], [9.662, 5.931, 23.361], [6.993, 4.18, 24.467], [9.662, 9.434, 23.359], [9.065, 5.932, 21.161], [1.537, 6.017, 21.016], [9.626, 9.565, 21.24], [1.747, 7.682, 24.468], [6.999, 7.683, 24.459], [1.138, 7.689, 19.037], [8.236, 0.696, 22.878], [5.844, 2.434, 24.896], [1.542, 0.758, 14.352], [8.407, 7.852, 20.764], [2.986, 4.175, 22.887], [2.996, 9.458, 17.806], [1.74, 0.684, 24.475], [6.25, 6.597, 17.717], [6.582, 7.348, 20.523], [4.447, 9.379, 21.285], [7.255, 9.864, 20.439], [1.194, 0.806, 21.104], [0.592, 2.432, 24.897], [5.515, 4.18, 23.083], [6.814, 1.075, 17.03], [2.583, 4.428, 20.717], [4.41, 5.933, 23.365], [0.266, 4.18, 23.085], [5.854, 5.938, 24.888], [5.358, 10.46, 12.955], [9.594, 2.306, 21.277], [2.998, 7.685, 22.883], [5.514, 0.686, 23.083], [4.398, 2.434, 23.374], [8.572, 0.698, 18.06], [5.548, 0.368, 20.725], [4.134, 5.958, 21.294], [5.855, 9.431, 24.889], [4.692, 2.259, 21.094], [5.525, 7.684, 23.071], [0.979, 8.373, 16.344], [6.993, 0.685, 24.466], [6.556, 2.883, 17.607], [4.409, 9.434, 23.367], [3.651, 0.709, 17.069], [3.036, 2.435, 24.856], [2.619, 7.716, 20.826], [8.237, 4.174, 22.879], [5.391, 2.96, 19.206], [0.603, 5.936, 24.892], [10.116, 0.834, 14.997], [3.043, 9.436, 24.839], [1.973, 2.562, 20.879], [0.266, 0.687, 23.084], [2.985, 0.696, 22.888], [5.304, 6.244, 19.629], [1.419, 4.281, 18.589], [1.741, 4.18, 24.474], [8.286, 2.434, 24.847], [4.027, 4.565, 19.161], [0.277, 7.683, 23.075], [8.327, 7.862, 15.85], [8.249, 7.685, 22.874], [8.723, 0.719, 20.17], [8.314, 4.019, 20.703], [5.142, 0.813, 18.758], [0.602, 9.43, 24.89], [6.514, 4.574, 19.982], [7.183, 2.075, 20.257], [10.32, 3.253, 16.717], [10.179, 6.975, 15.575], [8.632, 7.887, 18.671], [10.361, 3.783, 14.715], [2.164, 7.874, 17.662], [3.83, 2.622, 17.602], [7.657, 1.394, 15.269], [5.702, 8.417, 15.253], [2.807, 6.395, 16.791], [9.318, 3.966, 19.031], [7.406, 7.917, 17.379], [6.617, 9.442, 17.564], [3.098, 10.124, 15.027], [3.68, 7.389, 19.119], [1.063, 10.144, 12.818], [5.192, 0.559, 15.918], [10.169, 5.787, 17.216], [3.009, 4.404, 17.204], [4.629, 9.312, 14.279], [2.992, 3.806, 13.097], [10.434, 1.224, 17.356], [2.119, 5.439, 12.805], [1.334, 7.808, 11.669], [3.916, 2.118, 13.028], [3.183, 4.117, 14.819], [1.902, 9.533, 20.906]]}, "structure_after_r2SCAN": {"cell_angstrom": [10.5, 10.5, 30.0], "elements": "O Si O O O O Si O O O Si O O O Si O O Si O Si O Si O O O Si O Si Si O Si Si O O O O Si O O O O O Si O O O O O Si Si Si Si O O O O O O O O Si O O Si Si Si O O Si O Si O Hf O O O Hf Hf Hf O O O Hf Hf O O O Hf Hf O O Hf O O O O Hf O O Hf Hf Hf O O O O O O Hf O Hf O O O O O Hf O Hf Hf O Hf O Hf O O O O O O Hf O Hf O O O O O Hf Hf O O O O O In O In Mo O O O O O Mo O O O O O O In Mo Mo In O O O O O", "tags": "10101111011001011011101010001011110111000010000100101010010000010110110022222221112212211212111112211222112221112121212121212121221122121211121111111111111111111111111111", "positions_angstrom": [[7.957, 4.87, 12.183], [9.276, 6.598, 8.82], [1.284, 10.053, 10.041], [2.996, 5.014, 5.103], [7.259, 10.162, 10.789], [8.109, 7.879, 12.356], [2.004, 6.463, 11.379], [9.643, 9.311, 10.969], [1.563, 6.036, 6.834], [8.606, 6.329, 10.258], [0.695, 9.342, 11.365], [9.256, 2.443, 7.387], [2.486, 1.594, 8.827], [8.415, 10.46, 13.05], [8.118, 1.306, 7.276], [5.52, 1.624, 10.692], [1.614, 1.33, 16.236], [5.619, 5.34, 8.374], [3.289, 0.492, 11.244], [2.679, 0.286, 9.771], [10.092, 3.688, 11.104], [3.418, 9.474, 7.357], [3.824, 8.336, 13.18], [8.483, 7.932, 8.301], [4.516, 4.71, 12.357], [4.455, 5.193, 5.806], [5.246, 6.572, 5.443], [1.819, 4.564, 6.17], [8.634, 1.199, 14.042], [4.248, 5.209, 7.464], [4.588, 1.146, 11.918], [0.966, 3.943, 10.267], [1.321, 2.753, 13.629], [7.91, 2.331, 11.009], [0.328, 7.123, 8.766], [3.545, 6.704, 10.926], [8.292, 9.421, 11.81], [1.244, 5.533, 10.314], [0.644, 3.569, 8.674], [4.739, 2.2, 7.52], [10.146, 8.079, 6.392], [4.772, 8.794, 6.781], [7.765, 6.431, 11.639], [6.522, 4.073, 7.855], [7.016, 1.912, 6.242], [3.622, 9.763, 8.96], [6.17, 6.789, 7.902], [10.043, 5.825, 13.807], [5.922, 2.996, 6.764], [5.887, 7.631, 6.528], [7.027, 1.191, 10.266], [8.675, 8.676, 6.876], [0.048, 1.016, 19.147], [8.685, 10.321, 6.925], [2.189, 3.343, 11.168], [0.257, 4.085, 6.067], [2.465, 3.141, 6.691], [8.989, 2.695, 13.293], [2.119, 8.528, 7.21], [7.323, 1.287, 8.691], [10.026, 3.853, 7.521], [3.101, 0.407, 6.624], [5.366, 3.873, 5.504], [4.859, 5.82, 11.23], [0.922, 7.451, 7.273], [8.691, 3.457, 11.825], [6.163, 6.668, 11.597], [9.201, 5.213, 7.921], [10.254, 4.662, 17.694], [5.302, 5.046, 9.892], [3.167, 1.871, 7.372], [7.318, 8.254, 6.038], [9.403, 2.676, 23.078], [8.048, 9.679, 24.539], [2.797, 6.175, 24.549], [8.048, 6.175, 24.54], [9.416, 6.174, 23.072], [6.746, 4.423, 24.178], [9.416, 9.676, 23.07], [8.84, 6.171, 20.881], [1.329, 6.269, 20.728], [9.396, 9.784, 20.958], [1.501, 7.925, 24.178], [6.753, 7.926, 24.17], [0.921, 7.908, 18.712], [7.989, 0.939, 22.588], [5.598, 2.677, 24.606], [1.373, 0.829, 14.245], [8.178, 8.086, 20.474], [2.74, 4.418, 22.597], [2.802, 9.658, 17.578], [1.493, 0.927, 24.186], [6.058, 6.786, 17.426], [6.349, 7.597, 20.252], [4.223, 9.623, 20.992], [7.042, 10.092, 20.169], [1.02, 1.053, 20.87], [0.345, 2.676, 24.608], [5.268, 4.423, 22.794], [6.648, 1.268, 16.813], [2.375, 4.68, 20.432], [4.163, 6.176, 23.076], [0.02, 4.423, 22.795], [5.608, 6.181, 24.598], [5.384, 10.608, 12.884], [9.372, 2.561, 20.997], [2.752, 7.928, 22.594], [5.267, 0.93, 22.794], [4.151, 2.677, 23.085], [8.39, 0.952, 17.836], [5.353, 0.6, 20.479], [3.922, 6.208, 20.996], [5.609, 9.674, 24.6], [4.467, 2.497, 20.807], [5.278, 7.927, 22.782], [0.831, 8.632, 16.001], [6.746, 0.928, 24.177], [6.338, 3.086, 17.321], [4.163, 9.677, 23.078], [3.511, 0.892, 16.888], [2.789, 2.678, 24.566], [2.41, 7.959, 20.531], [7.99, 4.416, 22.59], [5.2, 3.19, 18.943], [0.356, 6.179, 24.602], [9.968, 0.9, 14.928], [2.797, 9.678, 24.55], [1.761, 2.813, 20.589], [0.019, 0.93, 22.795], [2.738, 0.939, 22.599], [5.108, 6.482, 19.331], [1.242, 4.564, 18.364], [1.495, 4.423, 24.185], [8.04, 2.677, 24.557], [3.848, 4.802, 18.876], [0.03, 7.926, 22.785], [8.184, 8.052, 15.567], [8.003, 7.928, 22.584], [8.517, 0.956, 19.936], [8.11, 4.272, 20.414], [4.984, 1.002, 18.494], [0.355, 9.673, 24.601], [6.317, 4.814, 19.683], [6.971, 2.309, 19.984], [10.229, 3.461, 16.488], [10.046, 7.213, 15.249], [8.436, 8.02, 18.381], [10.349, 4.003, 14.506], [1.971, 8.086, 17.362], [3.607, 2.802, 17.426], [7.468, 1.515, 15.03], [5.558, 8.524, 15.169], [2.602, 6.596, 16.499], [9.124, 4.252, 18.74], [7.225, 8.092, 17.079], [6.501, 9.641, 17.337], [2.963, 10.238, 14.829], [3.47, 7.6, 18.814], [0.894, 10.198, 12.711], [5.027, 0.708, 15.693], [10.038, 5.997, 16.87], [2.826, 4.607, 16.967], [4.56, 9.487, 14.173], [2.956, 3.877, 13.012], [10.281, 1.441, 17.165], [2.079, 5.511, 12.726], [1.247, 7.842, 11.627], [3.961, 2.267, 12.922], [3.082, 4.193, 14.739], [1.676, 9.762, 20.614]]}, "run_times": ["melt and quench of 2 cells with the learned potential PET-MAD, 64 runs (170 atoms): 1,964 to 9,350 s each on 4 vCPUs (AMD EPYC, Intel Xeon).", "r²SCAN relaxation, 128 runs (170 atoms): 116 to 1,309 s each on 16 vCPUs (AMD EPYC, Intel Xeon).", "HSE06 single point, 4 runs (170 atoms): 805 to 995 s each on 16 vCPUs (Intel Xeon)."]}